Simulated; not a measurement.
{"formula": "ZrPd5Au2", "space_group": "Pbam", "property": "Bader charges", "method": {"name": "r²SCAN, with Bader's analysis of the density", "program": "our DFT code", "known_error": "In our tests on over 100 crystals, our DFT code's and VASP's mean charges of an element differed by 0.01 e in the median, and by about 0.3 e at most, in perchlorates, where our DFT code's match a calculation with all the electrons."}, "notes": ["Sites are numbered by element in the order of the structure's list, and are given only where an element's atoms differ by 0.05 e or more.", "A Bader charge is not an oxidation state: in a salt it's usually smaller, and in an alloy it also counts how the atoms share the space.", "Our own script averages the atoms' charges, and gives any maximum of the density on a bond between two like atoms of a non-metal or metalloid to those atoms.", "Electrons between the atoms, as in an electride, count as an atom's unless the density has a maximum there.", "The values leave out spin–orbit coupling."], "values": {"mean_charges_e": {"Zr": 1.87, "Pd": -0.21, "Au": -0.42}, "charges_of_unlike_sites_e": {"Pd1": -0.22, "Pd2": -0.15, "Pd3": -0.25}, "mean_basin_volumes_Å3": {"Zr": 12.2, "Pd": 16.0, "Au": 18.3}}, "structure": {"cell": {"a": 5.652, "b": 11.245, "c": 4.06}, "sites": [["Zr", "2a", 0, 0, 0], ["Pd", "2c", 0, 0.5, 0], ["Pd", "4g", 0.0112, 0.2424, 0], ["Pd", "4h", 0.2407, 0.8791, 0.5], ["Au", "4h", 0.2334, 0.6291, 0.5]], "relaxed_in": "r²SCAN", "starting_structure": "a calculated one from the Alexandria database"}, "ground_state": {"method": "r²SCAN", "program": "our DFT code", "energy_above_hull_meV_per_atom": 21, "magnetic_order": "none"}, "run_times": {"this_property": ["Our DFT code, r²SCAN single point with Bader charges (16 atoms, 378 k-points): 29 s on 16 vCPUs (Intel Xeon)."]}}